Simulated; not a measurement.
{"formula": "Cs3K3MnBr8", "space_group": "R-3m", "property": "magnetocrystalline anisotropy and orbital moments", "method": {"name": "r²SCAN with spin–orbit coupling, in the projected form, by second variation", "program": "dft", "known_error": "On insulators with first-row d³ or high-spin d⁵ ions in our tests, it missed the measured anisotropy by up to 0.35 meV per magnetic atom. On eight of those in the DFT code, second variation missed by up to 0.13 meV, which was half of that crystal's measured value, and gave the wrong sign for one with a tiny anisotropy. r²SCAN has no unique form for spins that can tilt. On 60 random magnets with small cells, in the DFT code but with older PAW data and coarser k-meshes, the spin–orbit part in its multicollinear form, which we trust less, differed from the projected form's by a median of 21%, and had the other sign for 6. In the projected form, second variation came within 10% of self-consistent runs for 56 of the 58 of those that had both."}, "notes": ["These values belong to the calculated collinear order, which may well not be the real one, and another order would have others.", "The anisotropy is for 0 K, and includes the dipolar energy. We haven't tested the orbital moments against measurements.", "The remaining notes are on the crystal's structure and ground state.", "In our tests on five chlorides and bromides, the gap in r²SCAN with a U was up to 1.5 eV too narrow.", "r²SCAN+U+rVV10 can choose the wrong magnetic order, or give one to a crystal that really has none."], "caution": "Some of these results are doubtful; see the notes after them.", "values": {"anisotropy_constant_MJ_per_m3": 0.0031, "anisotropy_energy_meV_per_magnetic_atom": 0.012, "easy_axis": "c", "direction_is_clear_of_the_known_error": false, "spin_magnetisation_T": 0.09, "orbital_moments_μB": {"spins along c": {"Mn": 0.012}, "spins along a": {"Mn": 0.011}}}, "structure": {"cell": {"a": 9.282, "c": 24.694}, "sites": [["Cs", "9d", 0.5, 0, 0.5], ["K", "9e", 0.5, 0, 0], ["Mn", "3a", 0, 0, 0], ["Br", "6c", 0, 0, 0.26], ["Br", "18h", 0.1411, 0.8589, 0.0632]], "relaxed_in": "r²SCAN+U+rVV10 (U = 1.7 eV on Mn)", "starting_structure": "a calculated one from the Alexandria database"}, "ground_state": {"method": "r²SCAN+U+rVV10", "program": "dft", "energy_above_hull_meV_per_atom": 61, "magnetic_order": "ferromagnetic", "kind_of_order_is_decided_in_this_method": false}, "notes_on_the_results": {"notes": ["Spin–orbit coupling is added to the collinear state by second variation. In r²SCAN the spin moments within atomic spheres are Mn 4.57 μB. This calculation leaves out the U, so its moments and gap differ from the ground state's. Without spin–orbit coupling, and on a rough k-mesh, the gap is about 3.6 eV.", "The easy axis comes out as c. Spins at right angles to it, along a, cost 0.0120 meV per magnetic atom more, so K = 0.0031 MJ/m³. K is less than semilocal functionals usually miss by in an insulator, so which direction is easier isn't settled.", "In meV per magnetic atom, the energy along a less that along c is made of +0.0129 from spin–orbit coupling in second variation and −0.0009 from the dipolar fields between the atoms (without a sample's shape). Half the change in each element's spin–orbit energy is Cs −0.0001, K +0.0001, Mn +0.0077, Br +0.0050. That splits what two elements cause together equally between them, and would add up to the first part if second order were exact.", "Orbital moments are means over a site's atoms, projected on orthogonalised (Löwdin) atomic orbitals, in second variation, and positive where parallel to the atom's spin.", "The anisotropy field 2|K|/M would be 0.083 T and the hardness 0.66, but no field, magnetic hardness or energy product is given as a value, since K's sign isn't settled.", "The dipolar part is summed over the spin density of the run without spin–orbit coupling. It leaves out each atom's field on itself, taking an atom to be all the points that lie nearest to it. With touching spheres as the atoms, it would be −0.0006 meV per magnetic atom, in place of −0.0009.", "In its projected form, r²SCAN sees the spin density only along the direction that is being tested, so a tilt of the spins away from that direction has no exchange field.", "The finest k-mesh has 128 points, with a smearing of 0.05 eV. The directions are compared by their free energies at that smearing. The PAW data and the cutoff, of 528 eV, are the defaults of the DFT code.", "The remaining notes are on the crystal's structure and ground state.", "The magnetic order is undecided, since the lowest states are too close to rank with confidence. The spins lie 9.3 Å or more apart and hardly couple, so they would be paramagnetic at all but the lowest temperatures.", "The gap depends on the order: in r²SCAN+U+rVV10 and on the same k-points, another state, with opposed spins and no net moment, has a gap that is 0.13 eV wider."]}, "run_times": {"this_property": ["r²SCAN single point (15 atoms, 16 k-points, spin-polarised): 28 s on 4 vCPUs (Intel Xeon).", "NumPy and SciPy, dipolar sum over the spin density: 38 s on 4 vCPUs (Intel Xeon).", "r²SCAN single point with force-theorem magnetic anisotropy, continued from the converged state, 2 runs (15 atoms, 16 k-points, spin-polarised): 87 s and 3.2 min (128-point k-mesh for the non-self-consistent bands) on 4 vCPUs (Intel Xeon).", "Together these used 23 vCPU-minutes."]}}